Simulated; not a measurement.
{"formula": "LaCuTa2O7Br", "space_group": "P4/mmm", "property": "altermagnetism and spin splitting", "method": {"name": "r²SCAN+U (U = 3 eV on Cu)", "program": "dft", "known_error": "Its classing of a given order agreed with a second analysis for all 137 antiferromagnets in our tests, so it is as sure as the calculated order and structure."}, "notes": ["In the calculated order, spins are opposed in half of the Cu–Cu pairs at 3.89 Å and in all at 5.51 Å. The real crystal's pattern can be another.", "The values leave out spin–orbit coupling.", "The remaining notes are on the crystal's structure and ground state.", "In our tests on ten oxides and oxychlorides of divalent Cu, the gap in r²SCAN with a U missed measured ones by 0.4 eV on average, and was from 1.0 too narrow to 0.4 too wide.", "r²SCAN+U can choose the wrong magnetic order, or give one to a crystal that really has none."], "structure": {"cell": {"a": 3.893, "c": 11.732}, "sites": [["La", "1a", 0, 0, 0], ["Cu", "1d", 0.5, 0.5, 0.5], ["Ta", "2h", 0.5, 0.5, 0.1909], ["O", "1c", 0.5, 0.5, 0], ["O", "2h", 0.5, 0.5, 0.3427], ["O", "4i", 0, 0.5, 0.155], ["Br", "1b", 0, 0, 0.5]], "relaxed_in": "r²SCAN+U (U = 3 eV on Cu)", "starting_structure": "a calculated one from the Materials Project"}, "values": {"is_altermagnet": false, "largest_spin_moment_within_a_sphere_μB": 0.64}, "ground_state": {"method": "r²SCAN+U", "program": "dft", "energy_above_hull_meV_per_atom": 45, "magnetic_order": "antiferromagnetic"}, "notes_on_the_results": {"notes": ["It isn't an altermagnet, since a translation takes one spin's atoms to the other's, which makes the two spins' bands the same at every k-point. None of the orders that were searched is one."]}}